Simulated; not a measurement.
{"material": "TiPt8", "space_group": "I4/mmm (139)", "method": "Plane-wave PAW DFT in our DFT code, on a perfect, fully ordered crystal, which may really be disordered, or stable only at another pressure or temperature. The main method, r²SCAN, relaxed it at 0 K within its space group, and searched its primitive cell for a lower electronic or magnetic state. Its Fermi surface is in r²SCAN, PBEsol, LAK (the meta-GGA of Lebeda, Aschebrock and Kümmel), HSE06 and r²SCAN with spin–orbit coupling, all from that structure and any moments, with no further search. Spin–orbit coupling is left out unless it's named. The interpolated bands were cut into sheets at a row of energies, for a thermal mean at 295 K, and Chambers's formula was summed over the electrons' semiclassical orbits on them, without magnetic breakdown. Except in any section on phonons, the scattering isn't calculated. Every state is assumed to have either the same mean free path λ or the same relaxation time, whose size then cancels from the weak-field Hall coefficient. In r²SCAN, PBEsol, LAK, HSE06 and r²SCAN with spin–orbit coupling the sheets are the program's coarser ones, since the run with the usual ones failed. The Hall tensors for assumed scattering in r²SCAN, PBEsol, LAK, HSE06 and r²SCAN with spin–orbit coupling, at 295 K, and any bands' parts of them, come instead from further runs, in which our own code summed the weak-field limit of Chambers's formula over the sheets' triangles, with no orbits. Those sheets were cut at the usual accuracy.", "definitions": "The Hall tensor R is that of E = (R B) × J, and is negative for electrons. Its mean is a third of its trace. The Hall density is 1/|eR|, from that mean, and counts the carriers only for a single round pocket. ρλ is the resistivity times an equal path, and its mean is that of the mean conductivity. The Hall mobility is the size of the mean R over the mean resistivity, so in an anisotropic metal it mixes directions. It's left out where the anisotropy is extreme, or puts it above the mobility for every choice of axes. The ballistic conductance is per area of the named plane. x lies along a, y in the plane of a and b, and z at right angles to both.", "tests": "Our tests, as shares of a Hall tensor's largest component (or of 0.5e-10 m³/C, if that is more), for assumed scattering: in the main method, finer meshes and sheets moved about 4,000 metals' tensors at 0 K by a median 0.3%, about one in 100 by over 10%, and the worst by 56%. Our own sum over the triangles stands in for the orbits where the usual sheets failed, where ρλ differs over tenfold between directions, or where the tensors at 0 and 295 K lie very far apart. In PBEsol, VASP with BoltzTraP2 repeated 131 cells of up to 8 atoms within a median 2.5% for equal paths and 5% for equal times, though a tenth were over about 20% off, and the worst 73%. The finer settings moved the mean transverse magnetoresistance at 100 T nm by a median 0.3% of itself and up to 20%, where it's over 0.001%. HSE06's k-mesh is twice as coarse as the others', and neither it nor the phonons' meshes were tested.", "lab_check": "Our Hall coefficients missed their lab check, which was fixed beforehand for equal paths. In 15 nonmagnetic compounds at room temperature, two of them silicides and none an aluminide, the main method's differed from the measured ones by a median 59%, with one sign wrong, and 5 of 14 elements' signs were wrong too. For equal times the compounds' differed by 57%, with no sign wrong. With the phonons' own scattering they differed by 39%, with no sign wrong, in the 14 that gave a value. Most of the measurements are of films or were read off figures, and three doubtful ones were left out. Other studies of three of our worst misses, which we looked for only afterwards, differ from those used by up to tenfold and lie nearer to ours, so these figures may overstate our errors up to twofold.", "series": ["The Pt–Ti system: Hall coefficients"], "doubts": ["Some of these results are doubtful; see the notes after them."], "with_the_phonons'_scattering": "Its phonons weren't calculated, so its stability is unchecked too.", "Hall_coefficient_at_295_K_for_assumed_scattering_1e-10_m3_C": {"r²SCAN": {"equal_mean_free_paths": {"field along a": 0.111, "field along c": 0.045, "mean": 0.089}, "equal_relaxation_times": {"field along a": -1.16, "field along c": -1.11, "mean": -1.14}}, "PBEsol": {"equal_mean_free_paths": {"field along a": 0.092, "field along c": 0.068, "mean": 0.084}, "equal_relaxation_times": {"field along a": -0.985, "field along c": -0.975, "mean": -0.982}}, "LAK": {"equal_mean_free_paths": {"field along a": 0.122, "field along c": 0.061, "mean": 0.102}, "equal_relaxation_times": {"field along a": -1.28, "field along c": -1.21, "mean": -1.26}}, "HSE06": {"equal_mean_free_paths": {"field along a": 0.131, "field along c": 0.014, "mean": 0.092}, "equal_relaxation_times": {"field along a": -1.09, "field along c": -1.29, "mean": -1.16}}, "r²SCAN with spin–orbit coupling": {"equal_mean_free_paths": {"field along a": 0.088, "field along c": -0.503, "mean": -0.109}, "equal_relaxation_times": {"field along a": -1.35, "field along c": -1.88, "mean": -1.53}}}, "its_mean_for_equal_paths": {"sign": "The methods disagree on its sign.", "range_across_methods_1e-10_m3_C": 0.211, "as_percent_of_their_mean_size": 220.0, "equal_times_give_the_opposite_sign_in": ["r²SCAN", "PBEsol", "LAK", "HSE06"]}, "from_that_mean": {"r²SCAN with spin–orbit coupling": {"sign": "as of electrons", "Hall_density_1e22_per_cm3": 57.2, "Hall_density_per_atom": 8.67, "Hall_mobility_for_each_nm_of_path_cm2_V_s": 0.122}}, "by_band_in_r²SCAN_for_equal_paths": {"about": "The bands near the Fermi level, upwards in energy, but for those with next to no part. Two that a screw axis sticks together on a face of the zone count as one.", "bands": [{"percent_of_the_conductivity": 0.0, "part_of_the_mean_Hall_coefficient_1e-10_m3_C": 0.007}, {"percent_of_the_conductivity": 13.7, "part_of_the_mean_Hall_coefficient_1e-10_m3_C": 1.41}, {"percent_of_the_conductivity": 37.5, "part_of_the_mean_Hall_coefficient_1e-10_m3_C": 0.472}, {"percent_of_the_conductivity": 25.8, "part_of_the_mean_Hall_coefficient_1e-10_m3_C": -0.666}, {"percent_of_the_conductivity": 14.6, "part_of_the_mean_Hall_coefficient_1e-10_m3_C": -0.665}, {"percent_of_the_conductivity": 8.4, "part_of_the_mean_Hall_coefficient_1e-10_m3_C": -0.468}]}, "magnetoresistance": {"about": "The rise of the resistivity in a field, in % and to no finer than 0.001, for equal paths. It depends only on the field times the path. A mean is over fields and currents along x, y and z. These values have no lab check.", "transverse_mean": {"r²SCAN": {"100 T nm": 3.1, "1000 T nm": 61.0}, "PBEsol": {"100 T nm": 3.1, "1000 T nm": 61.0}, "LAK": {"100 T nm": 3.1, "1000 T nm": 60.0}, "HSE06": {"100 T nm": 3.1, "1000 T nm": 59.0}, "r²SCAN with spin–orbit coupling": {"100 T nm": 1.8, "1000 T nm": 52.0}}, "longitudinal_mean": {"r²SCAN": {"100 T nm": 1.4, "1000 T nm": 16.0}, "PBEsol": {"100 T nm": 1.4, "1000 T nm": 16.0}, "LAK": {"100 T nm": 1.4, "1000 T nm": 16.0}, "HSE06": {"100 T nm": 1.3, "1000 T nm": 16.0}, "r²SCAN with spin–orbit coupling": {"100 T nm": 0.72, "1000 T nm": 12.0}}, "in_r²SCAN_at_100_T_nm": {"field along x": {"current along x": 1.5, "current along y": 2.7, "current along z": 3.5}, "field along y": {"current along x": 2.7, "current along y": 1.5, "current along z": 3.5}, "field along z": {"current along x": 3.1, "current along y": 3.1, "current along z": 1.2}}}, "Fermi_surface": {"r²SCAN": {"rho_lambda_1e-16_ohm_m2": {"along a": 7.88, "along c": 7.01, "mean": 7.57}, "mean_speed_1e5_m_s": 5.46, "ballistic_conductance_1e15_S_m2": {"(001)": 1.03, "(100)": 0.956, "(110)": 0.948, "(101)": 1.03, "(111)": 1.02}}, "PBEsol": {"rho_lambda_1e-16_ohm_m2": {"along a": 7.77, "along c": 6.9, "mean": 7.46}, "mean_speed_1e5_m_s": 5.15, "ballistic_conductance_1e15_S_m2": {"(001)": 1.05, "(100)": 0.972, "(110)": 0.965, "(101)": 1.04, "(111)": 1.04}}, "LAK": {"rho_lambda_1e-16_ohm_m2": {"along a": 7.94, "along c": 7.07, "mean": 7.62}, "mean_speed_1e5_m_s": 5.55, "ballistic_conductance_1e15_S_m2": {"(001)": 1.02, "(100)": 0.949, "(110)": 0.939, "(101)": 1.02, "(111)": 1.01}}, "HSE06": {"rho_lambda_1e-16_ohm_m2": {"along a": 8.16, "along c": 7.17, "mean": 7.81}, "mean_speed_1e5_m_s": 6.61, "ballistic_conductance_1e15_S_m2": {"(001)": 0.997, "(100)": 0.921, "(110)": 0.91, "(101)": 0.998, "(111)": 0.994}}, "r²SCAN with spin–orbit coupling": {"rho_lambda_1e-16_ohm_m2": {"along a": 9.47, "along c": 8.02, "mean": 8.93}, "mean_speed_1e5_m_s": 4.24, "ballistic_conductance_1e15_S_m2": {"(001)": 0.888, "(100)": 0.804, "(110)": 0.786, "(101)": 0.88, "(111)": 0.87}}}, "at_0_K": {"Hall_coefficient_1e-10_m3_C": {"r²SCAN": {"equal_mean_free_paths": {"field along a": 0.152, "field along c": 0.608, "mean": 0.304}, "equal_relaxation_times": {"field along a": -1.15, "field along c": -0.856, "mean": -1.05}}}, "largest_change_of_a_component_with_finer_meshes_and_sheets_in_r²SCAN": {"equal_mean_free_paths": {"1e-10_m3_C": 0.001, "percent_of_the_largest_component": 0.2}, "equal_relaxation_times": {"1e-10_m3_C": 0.003, "percent_of_the_largest_component": 0.3}}}, "copper_calculated_likewise": {"Hall_coefficient_at_295_K_1e-10_m3_C": {"with_the_phonons'_scattering": {"r²SCAN": -0.399, "PBEsol": -0.389, "RPBE": -0.477}, "equal_mean_free_paths": {"r²SCAN": -0.357, "PBEsol": -0.358, "LAK": -0.35, "HSE06": -0.375}, "equal_relaxation_times": {"r²SCAN": -0.452, "PBEsol": -0.453, "LAK": -0.444, "HSE06": -0.472}}, "transverse_magnetoresistance_at_100_T_nm_percent": {"r²SCAN": 0.027, "PBEsol": 0.027, "LAK": 0.027, "HSE06": 0.028}}, "structure_in_r²SCAN": {"conventional_cell": {"lengths_A": [8.3549, 8.3549, 3.9093], "angles_deg": [90.0, 90.0, 90.0]}, "primitive_vectors_A": [[-4.1775, 4.1775, 1.9547], [4.1775, -4.1775, 1.9547], [4.1775, 4.1775, -1.9547]], "fractional_sites": [["Ti", 0.0, 0.0, 0.0], ["Pt", 0.3382, 0.3382, 0.6764], ["Pt", 0.6618, 0.6618, 0.3236], ["Pt", 0.3382, 0.6618, 0.0], ["Pt", 0.6618, 0.3382, 0.0], ["Pt", 0.0, 0.329, 0.329], ["Pt", 0.0, 0.671, 0.671], ["Pt", 0.329, 0.0, 0.329], ["Pt", 0.671, 0.0, 0.671]]}, "notes_on_the_results": {"doubts": ["In HSE06 the program warned of a possible lower state, with a gap or unpaired spins, though true metals can get that warning too. None was searched for.", "The mean Hall coefficient's sign depends on the scattering: r²SCAN's for equal paths is the opposite of that for equal times, and so may be wrong.", "In r²SCAN its bands' parts of the mean Hall coefficient for equal paths nearly cancel, so unequal scattering could change even its sign."]}, "run_times": ["r²SCAN relaxation of the crystal, with a search for lower electronic states, in our DFT code (9 atoms): 953 s on 32 vCPUs (AMD EPYC 9755).", "r²SCAN Fermi sheets at 295 K, with their orbits in a magnetic field, in our DFT code, in which at least one calculation stopped for want of memory: 166 s on 16 vCPUs (AMD EPYC).", "r²SCAN Fermi sheets at 295 K, with their orbits in a magnetic field, in our DFT code (9 atoms): 161 s on 16 vCPUs (AMD EPYC).", "r²SCAN Fermi sheets at 0 K, with their orbits in a magnetic field, in our DFT code, 2 runs (9 atoms): 73 to 435 s each on 16 vCPUs (AMD EPYC, Intel Xeon).", "PBEsol Fermi sheets at 295 K, with their orbits in a magnetic field, in our DFT code, in which at least one calculation stopped for want of memory: 305 s on 16 vCPUs (Intel Xeon).", "PBEsol Fermi sheets at 295 K, with their orbits in a magnetic field, in our DFT code (9 atoms): 87 s on 16 vCPUs (AMD EPYC).", "LAK Fermi sheets at 295 K, with their orbits in a magnetic field, in our DFT code, in which at least one calculation stopped for want of memory: 191 s on 16 vCPUs (AMD EPYC).", "LAK Fermi sheets at 295 K, with their orbits in a magnetic field, in our DFT code (9 atoms): 113 s on 16 vCPUs (AMD EPYC).", "HSE06 Fermi sheets at 295 K, with their orbits in a magnetic field, in our DFT code, in which at least one calculation stopped for want of memory: 173 s on 16 vCPUs (AMD EPYC).", "HSE06 Fermi sheets at 295 K, with their orbits in a magnetic field, in our DFT code (9 atoms): 228 s on 16 vCPUs (Intel Xeon).", "r²SCAN with spin–orbit coupling Fermi sheets at 295 K, with their orbits in a magnetic field, in our DFT code, in which at least one calculation stopped for want of memory: 728 s on 16 vCPUs (AMD EPYC 9755).", "r²SCAN with spin–orbit coupling Fermi sheets at 295 K, with their orbits in a magnetic field, in our DFT code (9 atoms): 85 s on 16 vCPUs (AMD EPYC 9R45).", "r²SCAN Fermi sheets at 295 K, for the sum over their triangles, in our DFT code (9 atoms): 1,448 s on 16 vCPUs (AMD EPYC).", "PBEsol Fermi sheets at 295 K, for the sum over their triangles, in our DFT code (9 atoms): 1,909 s on 16 vCPUs (Intel Xeon).", "LAK Fermi sheets at 295 K, for the sum over their triangles, in our DFT code (9 atoms): 1,215 s on 16 vCPUs (AMD EPYC).", "HSE06 Fermi sheets at 295 K, for the sum over their triangles, in our DFT code (9 atoms): 3,744 s on 16 vCPUs (Intel Xeon).", "r²SCAN with spin–orbit coupling Fermi sheets at 295 K, for the sum over their triangles, in our DFT code (9 atoms): 1,717 s on 16 vCPUs (AMD EPYC)."]}